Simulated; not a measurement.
{"formula": "Hg2CdSe2S", "space_group": "Cmc2_1", "property": "Pockels effect", "method": {"name": "r²SCAN perturbation theory for χ⁽²⁾, the Raman tensors and the Born charges, and r²SCAN+rVV10 finite displacements for the vibrations at Γ, in a clamped cell at 0 K and at low optical frequency", "program": "The DFT code, with our own scripts for combining those by Veithen, Gonze and Ghosez's formula", "known_error": "The error of these figures isn't known, since our tests against measurement counted no such run."}, "caution": "Some of these results are doubtful; see the notes after them.", "structure": {"cell": {"a": 12.823, "b": 7.397, "c": 6.99}, "sites": [["Hg", "8b", 0.1622, 0.1732, 0], ["Cd", "4a", 0, 0.3433, 0.4815], ["Se", "8b", 0.1637, 0.1685, 0.618], ["S", "4a", 0, 0.3398, 0.1191]], "relaxed_in": "r²SCAN+rVV10", "starting_structure": "a calculated one from the Alexandria database"}, "values": {"largest_r_pm_per_V": null, "largest_n3r_pm_per_V": null, "largest_n3r_over_the_permittivity_along_the_field_pm_per_V": null}, "ground_state": {"method": "r²SCAN+rVV10", "program": "dft", "energy_above_hull_meV_per_atom": 39, "magnetic_order": "none"}, "notes_on_the_results": {"notes": ["This run failed a check, so its figures are only in these notes, as calculated, and aren't given as values. In r²SCAN+rVV10 the gap is only 0.09 eV, under our limit of 0.3 eV, below which a response of third order may be far off. In r²SCAN+rVV10 the least direct gap is only 0.09 eV, under our limit of 0.7 eV, below which a response of third order depends strongly on the gap, and may not be converged. In r²SCAN+rVV10 the gap is only 0.09 eV, under our limit of 0.1 eV, below which the response to a field may not be converged.", "The electrons' response keeps r²SCAN's own gap, which is about 0.1 eV on its k-mesh, though a mesh can miss the band edges. The cell is clamped, as above its acoustic resonances, so the part that a piezoelectric strain adds is left out.", "r in pm/V, with its electrons' and its ions' parts in brackets, and x, y and z along a, b and c: r₃₃ = +46.2 (+31.8, +14.4), r₁₃ = +30.3 (+25.6, +4.76), r₅₁ = +27.8 (+28.3, −0.48), r₂₃ = +24.7 (+20.7, +3.98), r₄₂ = +21.6 (+22.4, −0.82), and symmetry gives the rest.", "The largest coefficient for any polarisation of the light and direction of the field is 48.7 pm/V, for light polarised at θ = 32° from z and φ = 0° from x, and a field at θ = 31° from z and φ = 0° from x. The clamped permittivity along that field is 18.5.", "Of that coefficient, taken as positive, the electrons give +38.9 pm/V and the ions +9.75. The ions' largest parts come from the vibrations at 136 cm⁻¹ (+3.66 pm/V, with its kinetic energy 73% on Se and 17% on Hg), 49 cm⁻¹ (+2.98 pm/V, with 70% on Cd, 18% on Hg and 12% on S) and 31 cm⁻¹ (+1.97 pm/V, with 62% on Hg and 25% on Cd).", "The electrons' refractive index n at low frequency is 3.306 for light polarised along a, 3.269 along b and 3.143 along c. A field E changes the refractive index n by −n³rE/2.", "The product n³r reaches 1590 pm/V, for about the same light and field as r.", "The ratio of n³r to the clamped permittivity along the field reaches 86.6 pm/V, for about the same light and field as n³r. That permittivity is 18.3.", "Spin–orbit coupling, which this response leaves out, closes the crystal's calculated gap, and if it closes the real one these values don't hold.", "The remaining notes are on the crystal's structure and ground state.", "In r²SCAN+rVV10, a gap as narrow as this crystal's is often half the real one, or less."]}, "run_times": {"this_property": ["r²SCAN DFPT Raman tensors and χ⁽²⁾ with their ground state (12 atoms, 36 k-points, 7×7×7 k-mesh for the density and further k-points of its own for the field's response): 50 min on 16 vCPUs (AMD EPYC).", "r²SCAN+rVV10 finite-difference Γ-point phonons with their ground state (12 atoms, 120 k-points): 4.2 min on 16 vCPUs (AMD EPYC).", "r²SCAN DFPT permittivity and Born charges with their ground state (12 atoms, 120 k-points, 9×9×9 k-mesh for the density and further k-points of its own for the field's response): 5.8 min on 16 vCPUs (AMD EPYC).", "Together these used 16 vCPU-hours."]}}